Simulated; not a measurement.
{"formula": "CaAg2O4", "space_group": "I4_1/a", "property": "refractive index and optical absorption", "method": {"name": "r²SCAN by independent particles, moved to HSE06's gap, without excitons, local fields, phonons or spin–orbit coupling", "program": "dft", "known_error": "In our tests on 54 crystals with direct gaps over 1.2 eV, it missed the refractive index measured below the gap by 3% on average, while Abbe numbers were about a quarter too high, and absorption near the edge was often only half the measured."}, "notes": ["The onsets share the error of HSE06's gap. In our one test on a compound with trivalent Cu, Ag or Au, the mixed-valent AgO, HSE06's gap was a few tenths of an eV narrower than the measured one, though it often overstates other metals' gaps between d levels.", "The remaining notes are on the crystal's structure and ground state.", "In our tests on oxides and fluorides of Cu or Ag that is beyond divalent, the gap in r²SCAN was typically 45 to 65% narrower than HSE06's, which may itself be too wide."], "caution": "The crystal's structure or ground state is in some doubt; see the notes after the results.", "values": {"refractive_index_at_long_wavelengths": 2.58, "electronic_permittivity": 6.64, "refractive_index_at_589_nm": 2.83, "refractive_index_at_589_nm_by_polarisation": {"across c": 2.69, "along c": 3.1}, "birefringence_at_long_wavelengths": 0.34, "birefringence_at_589_nm": 0.411, "abbe_number": null, "onset_of_direct_absorption_at_1_per_μm_eV": 2.72, "onset_above_band_gap_eV": 0.24, "onset_of_direct_absorption_at_10_per_μm_eV": 3.15, "direct_absorption_at_589_nm_per_μm": 0, "efficiency_of_an_ideal_solar_cell_0.5_μm_thick_by_direct_absorption_percent": 7.9}, "structure": {"origin_choice": 2, "cell": {"a": 5.939, "c": 10.056}, "sites": [["Ag", "8c", 0, 0, 0], ["Ca", "4b", 0, 0.25, 0.625], ["O", "16f", 0.1488, 0.0456, 0.8233]], "relaxed_in": "r²SCAN", "starting_structure": "a calculated one from the Materials Project"}, "ground_state": {"method": "r²SCAN", "program": "dft", "energy_above_hull_meV_per_atom": 0, "magnetic_order": "none"}, "notes_on_the_results": {"notes": ["Every transition is moved up by 1.18 eV, which makes the least direct gap 2.61 eV, as in HSE06. The band gap in HSE06 is 2.48 eV, and without phonons nothing is absorbed between the two.", "The transition across r²SCAN's least direct gap, at Γ, is forbidden or nearly so: its Kane energy 2|p|²/m is under 0.01 eV. The first transition at that point whose mean Kane energy is 1 eV or more lies 1.42 eV higher.", "The polarisations' onsets lie close together: their spread, from where one reaches 1 per μm to where all do, is 0.07 eV.", "Up to 10 eV, the mean ε₂, smoothed, has peaks of 16 at 4.3 eV and 5.1 at 8.7 eV.", "The mean index rises by 0.2704 from 656 to 486 nm, for an Abbe number of 6.8, which doesn't count, since the crystal absorbs at or near those wavelengths.", "Sunlight (AM1.5G) offers 6.4 mA/cm² above the band gap of 2.48 eV, of which a film 500 nm thick on a mirror, with no reflection at its front, absorbs 3.9 by direct transitions. With only the radiative loss of a perfect absorber with that gap, a film's efficiency would be 7.9%.", "In hindsight, the test on AgO probably shows no error of HSE06's.", "The remaining notes are on the crystal's structure and ground state.", "Learned potentials relaxed some other structures of this formula and put them higher, and DFT didn't calculate them, so one may still be lower."]}, "run_times": {"this_property": ["HSE06 single point with band energies (14 atoms, 5×5×5 k-mesh, bands at 5 k-points): 39 s on 16 vCPUs (AMD EPYC).", "r²SCAN single point with independent-particle optics, 2 runs (14 atoms, 5×5×5 k-mesh): 16 s (1 k-point for the optics, 29 empty bands) and 3.1 min (50 empty bands) on 4 vCPUs (AMD EPYC).", "Together these used 24 vCPU-minutes."]}}